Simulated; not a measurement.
{"material": "amorphous SiO₂/largely crystalline HfO₂ with an oxide layer of Ce", "family": "dipole layers between amorphous silica and largely crystalline hafnia", "design": {"dopant": "Ce", "codopant": null, "share": 50}, "added_cations_1e14_per_cm2": {"Ce": 7.26}, "method": "Learned potentials made this structure. NEP89 quenched the two films, and PET-MAD relaxed them, and then, with every mass set to 25 u, melted the middle of the stack at 5000 K, held it at 3200 K for 4.5 ps, cooled it to 1400 K in 9 ps and then to 100 K, and relaxed it. r²SCAN at 500 eV (PAW, Γ point, dipole correction) then relaxed it for up to 12 steps, towards 0.12 eV/Å. Atoms tagged 0 stayed where the potentials put them, and those tagged 2 moved as one body. The undoped stacks' and crystalline oxides' values were calculated beforehand in the DFT code, with the same PAW files. A threshold shift is the vacuum step of a blank, which is the same stack with a layer of HfO₂, less this stack's.", "check_against_measurements": "This method missed its check: for six elements, differences between mean shifts were 0.32 V off, where 0.25 was allowed and predicting no change gives 0.44. That supports a large change's direction, and not its size. The other quantities are unchecked. No measured shift was compared for Ce.", "limits": "There is no silicon channel, gate metal or fixed charge, and the layer was put at the interface by hand. The potentials have no explicit long-range electrostatics. PET-MAD's energies favour large dipoles more than r²SCAN's do, so it probably exaggerates differences between layers. The slab's free faces can set its gap. The melt's height is fixed by an assumed volume for each oxide, which the added thickness mostly repeats.", "note": "This is one small glass. Its step scatters from glass to glass by 0.6 to 1.2 V, depending on the layer, so only the mean of many is a prediction. A state's shares are as the DFT code divides it among the atoms, and another division would give other shares.", "zero_of_the_shifts": "The blank only adds HfO₂ to HfO₂, which should shift nothing, yet its vacuum step lies 0.26 ± 0.05 V from that of the stack with no layer, for an unknown cause. So the zero of these shifts is unsure by about that much, and those from the blank were mostly more negative than the measured ones.", "threshold_shift_of_all_cells_V": {"mean": -0.481, "standard_error": 0.057, "cells": 124, "mean_from_the_stack_with_no_layer": -0.22}, "r2SCAN": {"vacuum_step_hafnia_less_silica_eV": -1.029, "slab_gap_eV": 1.722, "highest_filled_state_shares": {"O": 0.93, "Si": 0.0, "Hf": 0.06, "Ce": 0.01}, "lowest_empty_state_shares": {"O": 0.03, "Si": 0.0, "Hf": 0.0, "Ce": 0.97}, "threshold_shift_V": -0.579, "largest_force_left_eV_per_angstrom": 0.079, "dopants": {"Ce": {"effective_coordination_number": 5.08, "oxygen_bond_angstrom": 2.236, "share_of_its_oxygens_on_Si": 0.19, "share_of_its_oxygens_on_Hf": 0.71}}, "Si_O_Si_bridges": 44, "oxygens_on_one_Si": 8, "O_O_bonds": 0}, "structure_from_the_learned_potentials": {"cell_angstrom": [10.5, 10.5, 29.0], "elements": "O O O Si O Si O Si O O O Si Si O Si O Si O O Si O O O Si Si O O O Si Si O Si O Si O Si O Si O Si O O Si O Si O O O O Si O O O O O O O O O O Si O Si O Si O O O O O Si O Hf Hf O Hf O O O O O O Hf O Hf Hf O Hf O Hf O O O O O Hf Hf Hf O O Hf O Hf O O O O Hf Hf O O O Hf O O O Hf O O Hf O O O Hf O O O O O O Hf O Hf O O O Hf O O Hf O O Hf O O Ce O O Ce O O O Ce Ce Ce O O Ce O O O O O O O O Ce Ce", "tags": "111010011010001111101001000000111001010101100100101101010011110010001110222112122122121111221112111212121121212122121122212221212111212212121221111111111111111111111111", "positions_angstrom": [[2.565, 5.61, 9.659], [4.819, 3.014, 10.858], [4.346, 0.715, 9.636], [3.048, 6.274, 8.266], [5.87, 5.831, 9.608], [3.704, 4.766, 5.8], [3.866, 1.414, 7.311], [3.656, 1.919, 10.574], [7.99, 9.337, 11.397], [5.513, 8.206, 5.186], [7.482, 6.866, 11.307], [8.765, 9.824, 6.118], [5.03, 0.634, 8.128], [2.208, 0.648, 5.362], [1.643, 8.684, 11.419], [3.479, 0.485, 18.174], [5.647, 7.22, 8.793], [8.339, 0.315, 14.792], [8.443, 1.637, 9.703], [8.962, 6.721, 6.31], [2.842, 9.958, 15.307], [8.94, 5.704, 7.589], [10.147, 10.12, 5.274], [2.707, 5.691, 11.272], [7.987, 1.631, 8.105], [7.657, 6.452, 5.339], [0.04, 3.918, 8.747], [5.44, 9.821, 7.236], [5.764, 9.775, 5.629], [8.961, 4.293, 8.386], [3.193, 1.413, 12.047], [6.745, 8.334, 11.166], [0.599, 1.24, 8.965], [3.611, 1.467, 5.71], [2.461, 5.691, 5.198], [7.62, 1.456, 13.859], [8.666, 0.412, 7.308], [9.204, 1.695, 11.156], [1.766, 6.825, 7.444], [0.719, 10.12, 8.914], [6.324, 6.992, 7.383], [8.188, 4.611, 9.782], [5.079, 4.079, 12.069], [6.371, 1.542, 8.178], [6.106, 6.777, 5.778], [8.221, 1.885, 12.413], [8.414, 3.063, 7.456], [5.112, 5.533, 5.374], [1.79, 9.456, 9.977], [1.471, 6.856, 5.835], [6.307, 8.444, 9.592], [9.818, 9.397, 9.375], [4.819, 0.511, 5.034], [1.756, 4.819, 12.262], [8.879, 8.308, 6.715], [6.633, 4.506, 11.879], [3.632, 4.993, 7.421], [3.628, 3.132, 5.388], [2.323, 7.233, 11.566], [10.433, 2.77, 11.048], [9.528, 9.396, 10.985], [0.813, 1.788, 15.271], [1.202, 9.896, 5.78], [1.726, 8.403, 5.301], [7.078, 5.44, 10.638], [1.096, 9.805, 7.385], [4.09, 7.516, 8.464], [7.354, 10.024, 5.302], [6.027, 1.037, 13.762], [2.39, 2.756, 9.891], [0.785, 2.725, 9.632], [10.402, 6.494, 5.568], [4.116, 9.419, 23.532], [9.373, 9.414, 23.544], [5.263, 0.666, 23.966], [2.993, 9.547, 19.793], [1.579, 4.474, 14.988], [0.337, 2.414, 22.148], [10.024, 0.34, 11.498], [5.588, 5.918, 22.147], [5.259, 4.169, 23.961], [6.976, 4.224, 20.282], [4.112, 5.916, 23.532], [8.119, 2.414, 21.961], [5.521, 7.323, 18.773], [1.454, 0.666, 22.43], [9.557, 5.8, 14.525], [7.955, 9.345, 19.688], [1.927, 2.543, 17.959], [8.47, 6.04, 19.742], [0.34, 9.416, 22.149], [8.114, 5.918, 21.96], [1.652, 0.565, 20.301], [6.962, 7.596, 20.295], [9.799, 1.948, 18.741], [1.449, 7.665, 22.426], [5.886, 4.158, 18.442], [2.833, 2.146, 19.764], [9.447, 3.622, 16.657], [2.823, 0.671, 23.905], [2.246, 0.92, 16.541], [0.016, 7.661, 23.959], [2.739, 6.119, 19.849], [5.258, 7.667, 23.963], [1.07, 7.662, 15.946], [7.706, 7.491, 15.926], [8.077, 0.667, 23.923], [5.47, 2.565, 15.258], [4.113, 2.416, 23.534], [4.365, 0.523, 20.35], [2.862, 5.913, 21.943], [9.397, 7.877, 19.725], [1.45, 4.164, 22.427], [2.868, 9.427, 21.944], [4.46, 5.534, 18.943], [5.594, 9.419, 22.152], [8.353, 2.592, 19.893], [1.63, 5.988, 18.215], [2.819, 4.168, 23.9], [9.371, 2.412, 23.544], [0.334, 5.913, 22.144], [7.226, 0.719, 20.236], [8.074, 7.667, 23.917], [6.704, 4.167, 22.443], [0.016, 4.163, 23.962], [0.564, 10.429, 17.138], [2.866, 2.414, 21.943], [5.074, 8.917, 14.792], [2.82, 7.668, 23.895], [4.6, 2.767, 19.043], [5.557, 0.92, 18.689], [1.966, 4.123, 20.216], [9.368, 5.912, 23.543], [8.587, 9.779, 17.82], [8.073, 4.166, 23.917], [8.123, 9.424, 21.962], [3.232, 8.161, 15.988], [0.02, 0.663, 23.964], [1.592, 7.775, 20.303], [6.708, 0.668, 22.447], [9.54, 6.038, 17.865], [5.593, 2.416, 22.153], [6.703, 7.667, 22.444], [4.105, 7.804, 20.053], [4.694, 3.564, 13.547], [2.072, 2.965, 13.798], [9.528, 4.321, 19.927], [3.481, 2.083, 15.317], [6.75, 9.244, 16.081], [5.762, 0.927, 16.608], [3.005, 6.91, 14.455], [7.081, 2.437, 18.345], [1.083, 6.404, 14.06], [0.445, 4.142, 18.138], [0.364, 8.023, 17.911], [7.025, 5.916, 18.281], [6.15, 9.374, 18.607], [8.223, 5.311, 15.949], [0.041, 8.33, 11.68], [4.223, 5.42, 11.735], [7.509, 2.8, 14.784], [2.255, 9.475, 12.648], [2.483, 8.62, 17.949], [4.956, 7.701, 16.956], [5.868, 4.142, 16.445], [5.502, 8.788, 12.047], [4.216, 10.081, 13.251], [9.477, 1.236, 16.646]]}, "structure_after_r2SCAN": {"cell_angstrom": [10.5, 10.5, 29.0], "elements": "O O O Si O Si O Si O O O Si Si O Si O Si O O Si O O O Si Si O O O Si Si O Si O Si O Si O Si O Si O O Si O Si O O O O Si O O O O O O O O O O Si O Si O Si O O O O O Si O Hf Hf O Hf O O O O O O Hf O Hf Hf O Hf O Hf O O O O O Hf Hf Hf O O Hf O Hf O O O O Hf Hf O O O Hf O O O Hf O O Hf O O O Hf O O O O O O Hf O Hf O O O Hf O O Hf O O Hf O O Ce O O Ce O O O Ce Ce Ce O O Ce O O O O O O O O Ce Ce", "tags": "111010011010001111101001000000111001010101100100101101010011110010001110222112122122121111221112111212121121212122121122212221212111212212121221111111111111111111111111", "positions_angstrom": [[2.535, 5.613, 9.64], [4.814, 3.09, 10.762], [4.351, 0.732, 9.638], [3.048, 6.274, 8.266], [5.893, 5.848, 9.594], [3.704, 4.766, 5.8], [3.866, 1.414, 7.311], [3.658, 1.983, 10.504], [7.999, 9.356, 11.395], [5.513, 8.206, 5.186], [7.516, 6.888, 11.28], [8.765, 9.824, 6.118], [5.03, 0.634, 8.128], [2.208, 0.648, 5.362], [1.652, 8.739, 11.368], [3.596, 0.713, 17.981], [5.652, 7.235, 8.785], [8.353, 0.432, 14.654], [8.467, 1.641, 9.681], [8.962, 6.721, 6.31], [2.928, 10.165, 15.108], [8.94, 5.704, 7.589], [10.147, 10.12, 5.274], [2.718, 5.757, 11.232], [7.987, 1.631, 8.105], [7.657, 6.452, 5.339], [0.04, 3.918, 8.747], [5.44, 9.821, 7.236], [5.764, 9.775, 5.629], [8.961, 4.293, 8.386], [3.194, 1.503, 11.98], [6.765, 8.348, 11.13], [0.588, 1.261, 8.931], [3.611, 1.467, 5.71], [2.461, 5.691, 5.198], [7.614, 1.574, 13.748], [8.666, 0.412, 7.308], [9.243, 1.724, 11.111], [1.766, 6.825, 7.444], [0.704, 10.145, 8.892], [6.324, 6.992, 7.383], [8.207, 4.608, 9.788], [5.072, 4.148, 11.971], [6.371, 1.542, 8.178], [6.106, 6.777, 5.778], [8.229, 1.987, 12.315], [8.414, 3.063, 7.456], [5.112, 5.533, 5.374], [1.8, 9.506, 9.935], [1.471, 6.856, 5.835], [6.337, 8.463, 9.556], [9.809, 9.426, 9.364], [4.819, 0.511, 5.034], [1.769, 4.892, 12.217], [8.879, 8.308, 6.715], [6.634, 4.539, 11.848], [3.632, 4.993, 7.421], [3.628, 3.132, 5.388], [2.354, 7.302, 11.499], [10.486, 2.776, 11.026], [9.531, 9.421, 10.971], [0.826, 1.939, 15.154], [1.202, 9.896, 5.78], [1.726, 8.403, 5.301], [7.106, 5.464, 10.614], [1.096, 9.805, 7.385], [4.09, 7.516, 8.464], [7.354, 10.024, 5.302], [6.025, 1.165, 13.637], [2.406, 2.787, 9.799], [0.801, 2.738, 9.592], [10.402, 6.494, 5.568], [4.238, 9.682, 23.291], [9.495, 9.677, 23.303], [5.385, 0.929, 23.725], [3.101, 9.794, 19.574], [1.559, 4.659, 14.966], [0.459, 2.677, 21.907], [10.029, 0.36, 11.494], [5.71, 6.181, 21.906], [5.381, 4.432, 23.72], [7.089, 4.491, 20.044], [4.234, 6.178, 23.291], [8.241, 2.677, 21.72], [5.621, 7.552, 18.59], [1.576, 0.929, 22.189], [9.591, 5.978, 14.297], [8.03, 9.608, 19.466], [1.968, 2.724, 17.754], [8.588, 6.286, 19.495], [0.462, 9.679, 21.908], [8.236, 6.181, 21.72], [1.756, 0.812, 20.064], [7.078, 7.839, 20.066], [9.878, 2.149, 18.527], [1.571, 7.928, 22.185], [5.969, 4.397, 18.233], [2.922, 2.405, 19.545], [9.467, 3.865, 16.465], [2.945, 0.934, 23.664], [2.284, 1.023, 16.432], [0.138, 7.923, 23.718], [2.833, 6.362, 19.612], [5.38, 7.929, 23.722], [1.149, 7.924, 15.697], [7.808, 7.724, 15.709], [8.199, 0.929, 23.682], [5.486, 2.738, 15.144], [4.235, 2.678, 23.293], [4.464, 0.791, 20.147], [2.984, 6.175, 21.702], [9.476, 8.156, 19.441], [1.572, 4.427, 22.186], [2.99, 9.69, 21.704], [4.566, 5.767, 18.759], [5.716, 9.682, 21.912], [8.462, 2.864, 19.661], [1.765, 6.246, 17.945], [2.941, 4.43, 23.66], [9.493, 2.675, 23.303], [0.456, 6.176, 21.903], [7.316, 0.981, 20.013], [8.196, 7.93, 23.677], [6.826, 4.43, 22.202], [0.138, 4.426, 23.721], [0.586, 10.583, 17.004], [2.988, 2.677, 21.702], [5.102, 9.056, 14.632], [2.942, 7.931, 23.654], [4.674, 3.004, 18.767], [5.659, 1.165, 18.511], [2.077, 4.382, 19.96], [9.49, 6.175, 23.302], [8.559, 10.109, 17.578], [8.195, 4.428, 23.676], [8.245, 9.687, 21.721], [3.346, 8.332, 15.772], [0.142, 0.926, 23.724], [1.683, 8.034, 20.042], [6.83, 0.93, 22.206], [9.648, 6.297, 17.606], [5.715, 2.679, 21.913], [6.825, 7.93, 22.203], [4.195, 8.048, 19.834], [4.662, 3.642, 13.44], [2.082, 3.122, 13.779], [9.646, 4.574, 19.63], [3.494, 2.296, 15.283], [6.788, 9.476, 15.894], [5.852, 1.116, 16.435], [3.111, 6.994, 14.331], [7.183, 2.69, 18.122], [1.131, 6.591, 13.936], [0.579, 4.406, 17.802], [0.465, 8.271, 17.677], [7.127, 6.148, 18.045], [6.218, 9.599, 18.403], [8.251, 5.581, 15.76], [0.059, 8.353, 11.643], [4.238, 5.503, 11.67], [7.532, 2.91, 14.67], [2.243, 9.536, 12.594], [2.604, 8.89, 17.701], [5.046, 7.882, 16.774], [5.921, 4.365, 16.24], [5.506, 8.797, 11.98], [4.234, 10.212, 13.08], [9.483, 1.472, 16.481]]}, "run_times": ["melt and quench of 2 cells with the learned potential PET-MAD, 64 runs (168 atoms): 2,114 to 5,692 s each on 4 vCPUs (AMD EPYC, Intel Xeon).", "r²SCAN relaxation, 128 runs (168 atoms): 595 to 18,327 s each on 16 vCPUs (AMD EPYC, Intel Xeon).", "HSE06 single point, 4 runs (168 atoms): 548 to 1,435 s each on 16 vCPUs (AMD EPYC, Intel Xeon)."]}